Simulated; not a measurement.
{"material": "Pd(001) on Hf-ended SrHfO₃(101) (orthorhombic perovskite structure)", "family": "metal films on oxides and halides", "design": {"metal": "Pd(001)", "substrate": "SrHfO3(101):Hf"}, "interface": "Pd(001) on Hf-ended SrHfO₃(101) (orthorhombic perovskite structure)", "metal_structure": "fcc", "model": "A clean film on a clean face, at 0 K. It is strained to a common cell with at least six of its atoms to a layer, and never to a smaller one or a multiple of that, even where the two lattices match, so it usually meets the face at many different sites. The work of adhesion is the work to part them, or twice the metal's surface energy if that is less. The contact angle follows from it by the Young–Dupré equation.", "method": "r²SCAN+rVV10 with PAW at 450 eV, in the DFT code. The learned potential PET-MAD searched for the face's reconstruction and the film's placing, and DFT relaxed the lowest that it found, with the ceramic's lower half held and the film's outer layers rigid. There is no dipole correction. Each material's crystal and surface energy, and an insulator's band edges, were calculated once beforehand, and aren't among this design's timed runs.", "check_against_measurements": {"summary": "The work of adhesion was compared with published wetting, mostly read at second hand (Harding 1970, Ogino 1973, Li 1992, Gladkikh 2015, and others). Nearly all is of liquid drops, whose works were divided by 0.78, the median ratio of the liquids' measured tensions to the calculated surface energies. On 46 pairs, changes were 0.73 J/m² off, against 0.84 for predicting none, but changes of substrate alone were no better than predicting none, and Fe, Co and Ni on silica came out about 1 J/m² too low. So the least change is supported only for a change of metal. A single contact angle, fitted to all pairs, does better, at 0.60. Pairs that reacted in the laboratory were left out, though some are allowed here, such as Ti on MgO. The angle was not scored, and the height and the barrier are unchecked. Three pairs that were found later, on Y₂O₃ and BaTiO₃, were missed by 0.4 to 0.6 J/m², and leave those figures nearly as they are. Only 16 of the listed crystals were compared, so the rest are unchecked, as are films of Sb, Bi and compounds.", "properties": {"work of adhesion": {"bar": "missed, with an error in a change of 0.73 J/m² where at most 0.45 was allowed, and 73% of signs right where 80% were needed", "least_change_taken_as_resolved": "0.8 J/m²"}}, "failed": {"a work of adhesion's change between two substrates": "an error in a change of 0.68 J/m², against a bar of 0.45 and 0.60 for predicting no change"}}, "warnings": ["This face's ending names its highest atoms, or an ionic crystal's highest cation, which needn't make up its whole outer plane."], "work_of_adhesion_J_per_m2": 1.6, "work_to_part_J_per_m2": 1.6, "work_to_part_before_sides_relax_J_per_m2": 1.92, "work_to_part_by_PET_MAD_J_per_m2": 1.02, "given_back_as_sides_relax_J_per_m2": {"film": 0.07, "ceramic": 0.26}, "contact_angle_degrees": 104, "metal_surface_energy_J_per_m2": 2.1, "ceramic_surface_energy_mean_of_both_faces_J_per_m2": 1.5, "first_layer_above_highest_ceramic_atom_angstrom": 2.1, "first_layer_to_nearest_ceramic_atom": {"Pd–O": {"least_angstrom": 2.13, "mean_angstrom": 2.65, "film_atoms": 9, "film_atoms_near_the_least": 4, "near_means_within_angstrom": 0.35}, "Pd–Hf": {"least_angstrom": 2.7, "mean_angstrom": 2.98, "film_atoms": 9, "film_atoms_near_the_least": 6, "near_means_within_angstrom": 0.35}, "Pd–Sr": {"least_angstrom": 4.26, "mean_angstrom": 4.65, "film_atoms": 9, "film_atoms_near_the_least": 5, "near_means_within_angstrom": 0.35}}, "in_the_top_angstrom_of_a_cell_of_the_bare_face": "8 O and 4 Hf", "area_angstrom2": 66.4, "film_principal_strains": [-0.012, -0.0141], "angle_as_laid_between_film_shortest_in_plane_bond_and_face_shortest_repeat_degrees": 0.0, "k_mesh": [3, 3, 1], "electron_barrier_with_HSE06_edges_eV": 3.24, "ceramic_HSE06_gap_on_its_mesh_eV": 5.88, "barrier_range_over_the_middle_atoms_eV": 0.14, "barrier_definition": "The bulk's HSE06 conduction edge, lined up on the electrostatic potential at the slab's middle atoms, less the slab's r²SCAN+rVV10 Fermi level. The range is the span of those atoms' line-ups. That span is between single sites of a thin, relaxed slab, and isn't the mean's error. In 173 test designs the innermost atoms alone moved the mean by at most about 0.25 eV.", "bulk_HSE06_and_r2SCAN_edges_seconds_on_16_CPUs": 79, "crystals": ["SrHfO₃ is indexed in Pnma, with a = 5.781 Å, b = 8.139 Å, c = 5.754 Å, as DFT relaxed it. It started from the Materials Project's entry mp-3378, which PET-MAD relaxed first."], "structure_relaxed_by_PET_MAD": {"cell_angstrom": [[0.0, -8.139, 0.0], [8.156, 0.0, 0.0], [0.0, 0.0, 29.622]], "elements": ["O", "O", "O", "O", "Hf", "Hf", "Hf", "Hf", "O", "O", "O", "O", "Sr", "Sr", "O", "O", "O", "O", "Sr", "Sr", "O", "O", "O", "O", "Hf", "Hf", "Hf", "Hf", "O", "O", "O", "O", "Sr", "Sr", "O", "O", "O", "O", "Sr", "Sr", "O", "O", "O", "O", "Hf", "Hf", "Hf", "Hf", "O", "O", "O", "O", "Sr", "Sr", "O", "O", "O", "O", "Sr", "Sr", "Pd", "Pd", "Pd", "Pd", "Pd", "Pd", "Pd", "Pd", "Pd", "Pd", "Pd", "Pd", "Pd", "Pd", "Pd", "Pd", "Pd", "Pd", "Pd", "Pd", "Pd", "Pd", "Pd", "Pd", "Pd", "Pd", "Pd", "Pd", "Pd", "Pd", "Pd", "Pd", "Pd", "Pd", "Pd", "Pd"], "positions_angstrom": [[2.06, -2.06, 16.003], [4.102, -4.338, 15.937], [4.103, -7.975, 15.892], [6.444, -6.086, 15.917], [2.014, 0.002, 15.668], [6.183, -8.165, 15.677], [6.172, -4.032, 15.673], [2.016, -4.1, 15.673], [6.024, -2.027, 15.315], [0.024, -0.115, 15.244], [0.024, -3.971, 15.228], [1.936, -6.126, 15.275], [4.038, -6.099, 13.858], [-0.088, -6.106, 13.78], [2.378, -3.769, 13.694], [2.353, -0.337, 13.688], [5.872, -7.813, 13.688], [5.848, -4.358, 13.684], [0.132, -2.041, 13.647], [4.218, -2.028, 13.582], [6.367, -2.03, 11.995], [0.046, -4.352, 11.882], [0.048, -7.852, 11.872], [2.428, -6.107, 11.871], [6.165, -0.0, 11.628], [2.085, -0.003, 11.634], [2.087, -4.071, 11.636], [6.163, -4.064, 11.628], [1.762, -2.037, 11.395], [4.126, -0.288, 11.372], [4.125, -3.782, 11.361], [5.962, -6.101, 11.275], [8.139, -6.105, 9.743], [4.013, -6.105, 9.701], [6.409, -3.755, 9.592], [6.409, -0.316, 9.592], [1.866, -7.838, 9.585], [1.866, -4.372, 9.586], [4.247, -2.035, 9.549], [0.141, -2.035, 9.475], [2.399, -2.035, 7.832], [4.136, -4.447, 7.738], [4.136, -7.763, 7.739], [6.572, -6.105, 7.79], [2.1, -8.119, 7.498], [2.1, -4.092, 7.498], [6.171, -0.013, 7.513], [6.171, -4.058, 7.513], [5.749, -2.035, 7.35], [0.062, -0.373, 7.348], [0.062, -3.698, 7.348], [1.788, -6.105, 7.154], [4.154, -6.105, 5.717], [7.92, -6.105, 5.688], [2.281, -3.724, 5.5], [2.281, -0.348, 5.5], [6.045, -7.808, 5.519], [6.045, -4.402, 5.519], [0.37, -2.035, 5.574], [4.061, -2.036, 5.59], [12.423, -10.517, 18.179], [9.662, -10.56, 18.055], [15.108, -10.81, 18.146], [12.338, -7.803, 18.017], [9.605, -7.886, 18.327], [15.087, -8.117, 18.306], [12.254, -13.211, 17.996], [9.557, -13.347, 18.197], [15.025, -13.617, 18.002], [13.706, -12.072, 20.129], [10.978, -11.95, 20.144], [8.257, -12.043, 20.131], [13.717, -9.342, 20.203], [11.033, -9.244, 20.178], [8.315, -9.372, 20.214], [13.662, -6.614, 20.131], [11.018, -6.509, 20.149], [8.225, -6.583, 20.223], [12.351, -10.662, 22.176], [9.632, -10.662, 22.176], [15.069, -10.662, 22.176], [12.351, -7.948, 22.176], [9.632, -7.948, 22.176], [15.069, -7.948, 22.176], [12.351, -13.375, 22.176], [9.632, -13.375, 22.176], [15.069, -13.375, 22.176], [13.71, -12.018, 24.122], [10.991, -12.018, 24.122], [8.272, -12.018, 24.122], [13.71, -9.305, 24.122], [10.991, -9.305, 24.122], [8.272, -9.305, 24.122], [13.71, -6.592, 24.122], [10.991, -6.592, 24.122], [8.272, -6.592, 24.122]]}, "structure_relaxed_by_DFT": {"cell_angstrom": [[0.0, -8.139, 0.0], [8.156, 0.0, 0.0], [0.0, 0.0, 29.622]], "elements": ["O", "O", "O", "O", "Hf", "Hf", "Hf", "Hf", "O", "O", "O", "O", "Sr", "Sr", "O", "O", "O", "O", "Sr", "Sr", "O", "O", "O", "O", "Hf", "Hf", "Hf", "Hf", "O", "O", "O", "O", "Sr", "Sr", "O", "O", "O", "O", "Sr", "Sr", "O", "O", "O", "O", "Hf", "Hf", "Hf", "Hf", "O", "O", "O", "O", "Sr", "Sr", "O", "O", "O", "O", "Sr", "Sr", "Pd", "Pd", "Pd", "Pd", "Pd", "Pd", "Pd", "Pd", "Pd", "Pd", "Pd", "Pd", "Pd", "Pd", "Pd", "Pd", "Pd", "Pd", "Pd", "Pd", "Pd", "Pd", "Pd", "Pd", "Pd", "Pd", "Pd", "Pd", "Pd", "Pd", "Pd", "Pd", "Pd", "Pd", "Pd", "Pd"], "positions_angstrom": [[2.08, -2.063, 15.969], [4.123, -4.3, 15.95], [4.126, -7.988, 15.826], [6.459, -6.081, 15.919], [2.035, -0.0, 15.631], [6.209, -8.151, 15.639], [6.19, -4.027, 15.622], [2.036, -4.109, 15.624], [6.072, -2.023, 15.291], [0.048, -0.102, 15.21], [0.045, -3.982, 15.187], [1.966, -6.125, 15.239], [4.048, -6.109, 13.804], [-0.079, -6.109, 13.751], [2.417, -3.756, 13.675], [2.367, -0.356, 13.669], [5.888, -7.794, 13.672], [5.835, -4.369, 13.67], [0.165, -2.037, 13.621], [4.238, -2.019, 13.567], [6.376, -2.031, 11.998], [0.054, -4.34, 11.884], [0.055, -7.862, 11.867], [2.414, -6.108, 11.871], [6.177, -0.003, 11.609], [2.09, -0.004, 11.612], [2.094, -4.07, 11.614], [6.172, -4.06, 11.608], [1.775, -2.039, 11.388], [4.134, -0.281, 11.382], [4.133, -3.789, 11.359], [5.966, -6.101, 11.292], [8.139, -6.105, 9.743], [4.013, -6.105, 9.701], [6.409, -3.755, 9.592], [6.409, -0.316, 9.592], [1.866, -7.838, 9.585], [1.866, -4.372, 9.586], [4.247, -2.035, 9.549], [0.141, -2.035, 9.475], [2.399, -2.035, 7.832], [4.136, -4.447, 7.738], [4.136, -7.763, 7.739], [6.572, -6.105, 7.79], [2.1, -8.119, 7.498], [2.1, -4.092, 7.498], [6.171, -0.013, 7.513], [6.171, -4.058, 7.513], [5.749, -2.035, 7.35], [0.062, -0.373, 7.348], [0.062, -3.698, 7.348], [1.788, -6.105, 7.154], [4.154, -6.105, 5.717], [7.92, -6.105, 5.688], [2.281, -3.724, 5.5], [2.281, -0.348, 5.5], [6.045, -7.808, 5.519], [6.045, -4.402, 5.519], [0.37, -2.035, 5.574], [4.061, -2.036, 5.59], [12.347, -10.626, 18.065], [9.586, -10.601, 17.979], [15.035, -10.718, 18.058], [12.319, -7.927, 17.953], [9.582, -7.906, 18.258], [15.073, -8.028, 18.246], [12.308, -13.344, 17.962], [9.612, -13.368, 18.128], [15.09, -13.5, 17.965], [13.696, -12.049, 20.042], [10.968, -11.997, 20.056], [8.241, -12.026, 20.014], [13.664, -9.329, 20.08], [10.996, -9.303, 20.07], [8.267, -9.366, 20.121], [13.655, -6.584, 20.039], [11.014, -6.565, 20.072], [8.23, -6.564, 20.141], [12.331, -10.665, 22.053], [9.612, -10.665, 22.053], [15.05, -10.665, 22.053], [12.331, -7.952, 22.053], [9.612, -7.952, 22.053], [15.05, -7.952, 22.053], [12.331, -13.378, 22.053], [9.612, -13.378, 22.053], [15.05, -13.378, 22.053], [13.691, -12.022, 23.999], [10.972, -12.022, 23.999], [8.253, -12.022, 23.999], [13.691, -9.309, 23.999], [10.972, -9.309, 23.999], [8.253, -9.309, 23.999], [13.691, -6.596, 23.999], [10.972, -6.596, 23.999], [8.253, -6.596, 23.999]]}, "run_times": ["search of a film's placings with PET-MAD (96 atoms): 69 s on 16 vCPUs (AMD EPYC).", "r²SCAN+rVV10 relaxation of a slab, 5 runs (36 to 96 atoms): 30 to 377 s each on 16 vCPUs (AMD EPYC, Intel Xeon).", "r²SCAN+rVV10 levels of a slab (96 atoms): 108 s on 16 vCPUs (Intel Xeon)."]}